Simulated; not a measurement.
{"formula": "Cd2P2Se6", "space_group": "R-3", "property": "electronic permittivity and Born charges", "method": {"name": "HSE06 perturbation theory, with the ions held, on the structure from r²SCAN+rVV10", "program": "dft", "known_error": "In our tests of HSE06 on 19 crystals without moments, the electronic permittivity was typically 2% from the measured one, and at worst 35% too low."}, "notes": ["The indices and the reflectance, at normal incidence, hold well below the gap and above the vibrations, and the polarisability is by Clausius and Mossotti's relation. A single permittivity is a mean over directions, and the single index and the reflectance follow from the mean electronic permittivity. The principal indices are listed lowest first, and the birefringence is their spread.", "Tensors have x along a and y in the plane of a and b, and a Born tensor is that of the atom at its site's listed position, with a row for each direction of the field.", "The structure's stability wasn't tested in HSE06.", "The remaining notes are on the crystal's structure and ground state.", "The gap in r²SCAN+rVV10 is typically 20 to 30% too narrow, by our tests."], "caution": "Some of these results are doubtful; see the notes after them.", "structure": {"cell": {"a": 6.519, "c": 20.222}, "sites": [["Cd", "6c", 0, 0, 0.1721], ["P", "6c", 0, 0, 0.4441], ["Se", "18f", 0.013, 0.3281, 0.5875]], "relaxed_in": "r²SCAN+rVV10", "starting_structure": "a calculated one from the Materials Project"}, "values": {"electronic_permittivity": 6.73, "refractive_index": 2.59, "principal_refractive_indices": [2.277, 2.74, 2.74], "birefringence": 0.463, "reflectance_below_the_gap": 0.197, "electronic_polarisability_Å3_per_formula_unit": 38.9, "electronic_permittivity_tensor": [[7.51, 0, 0], [0, 7.51, 0], [0, 0, 5.18]], "born_charges_e": [{"site": "Cd", "mean": 2.62, "tensor": [[3.13, 0.05, 0], [-0.05, 3.13, 0], [0, 0, 1.6]]}, {"site": "P", "mean": 1.77, "tensor": [[2.44, 0.01, 0], [-0.01, 2.44, 0], [0, 0, 0.43]]}, {"site": "Se", "mean": -1.46, "tensor": [[-1.73, 0.34, -0.14], [0.38, -1.98, 0.12], [-0.09, 0.01, -0.68]]}]}, "ground_state": {"method": "r²SCAN+rVV10", "program": "dft", "energy_above_hull_meV_per_atom": 0, "magnetic_order": "none"}, "notes_on_the_results": {"notes": ["Those differ slightly, which adds to the error of any difference between the runs, and can by itself fail a check.", "The field's k-mesh was a little too coarse. So HSE06's response is corrected by two thirds of the change that r²SCAN shows from that mesh to a converged one, since HSE06's electronic permittivity changed by about that share in our tests. Uncorrected, the mean electronic permittivity is 6.69."]}, "run_times": {"this_property": ["HSE06 single point (10 atoms, 25 k-points): 12 s on 16 vCPUs (AMD EPYC).", "HSE06 DFPT permittivity and Born charges with their ground state (10 atoms, 25 k-points): 9.6 min on 16 vCPUs (AMD EPYC).", "HSE06 DFPT permittivity and Born charges with their ground state (10 atoms, 81 k-points): 22 min on 32 vCPUs (AMD EPYC).", "r²SCAN DFPT permittivity and Born charges with their ground state (10 atoms, 25 k-points): 92 s on 4 vCPUs (AMD EPYC).", "r²SCAN DFPT permittivity and Born charges with their ground state (10 atoms, 81 k-points): 98 s on 16 vCPUs (AMD EPYC).", "r²SCAN DFPT permittivity and Born charges with their ground state (10 atoms, 4×4×4 k-mesh, further k-points of its own for the field's response): 38 s on 16 vCPUs (AMD EPYC).", "Together these used 15 vCPU-hours."]}}